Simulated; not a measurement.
{"formula": "Bi2(AsO5)(OH)", "space_group": "Cm", "property": "effective masses", "method": {"name": "r²SCAN without spin–orbit coupling or phonons, as the bare bands' conductivity masses, averaged over each edge's carriers at 300 K", "program": "The DFT code and BoltzTraP2 26.3.1", "known_error": "Without spin–orbit coupling, masses in compounds of Tl, Pb, Bi, Po or At can be far off, and in our tests on two lead chalcogenides were about four times the measured ones or more."}, "notes": ["A carrier's mass is the harmonic mean over directions.", "The distance to the next band is the least at one k-point, among the states within 0.1 eV of the edge.", "Spin–orbit coupling on its heavy atoms can change the masses markedly.", "Coordinates of k are in the reciprocal axes of the conventional cell.", "The remaining notes are on the crystal's structure and ground state.", "With spin–orbit coupling a gap in r²SCAN is usually too narrow, so it needn't be nearer the real one than the gap without."], "values": {"electron_mass_mₑ": 0.37, "electron_masses_by_direction_mₑ": {"along b": 0.34, "at 4° from a": 0.35, "at 4° from the normal to the ab plane": 0.45}, "electron_density_of_states_mass_mₑ": 0.37, "effective_density_of_conduction_states_at_300_K_per_cm3": 5.6e+18, "conduction_bottom_at": "zone-boundary point k = (0, 0, 0.5)", "distance_to_the_next_conduction_band_eV": 2.16, "hole_mass_mₑ": 1.1, "hole_masses_by_direction_mₑ": {"along a": 0.8, "along b": 0.99, "normal to the ab plane": 2.8}, "hole_density_of_states_mass_mₑ": 1.3, "effective_density_of_valence_states_at_300_K_per_cm3": 3.8e+19, "valence_top_at": "zone-boundary point k = (0, 1, 0)", "distance_to_the_next_valence_band_eV": 0.15}, "structure": {"cell": {"a": 7.686, "b": 7.456, "c": 5.688, "beta": 128.76}, "sites": [["Bi", "4b", 0, 0.2432, 0], ["H", "2a", 0.0125, 0, 0.5973], ["As", "2a", 0.4246, 0, 0.4011], ["O", "2a", 0.0944, 0, 0.813], ["O", "2a", 0.1499, 0, 0.3137], ["O", "2a", 0.6066, 0, 0.787], ["O", "2a", 0.5994, 0, 0.2958], ["O", "4b", 0.3675, 0.2335, 0.2944]], "relaxed_in": "r²SCAN", "starting_structure": "a calculated one from the Alexandria database"}, "ground_state": {"method": "r²SCAN", "program": "dft", "energy_above_hull_meV_per_atom": 57, "magnetic_order": "none"}, "notes_on_the_results": {"notes": ["The remaining notes are on the crystal's structure and ground state.", "Without spin–orbit coupling, a wide gap in r²SCAN of an oxide of Bi is typically within about 10% of the measured edge of absorption."]}, "run_times": {"this_property": ["r²SCAN single point with band energies (10 atoms, 75 k-points, bands at 116 k-points): 27 s on 4 vCPUs (Intel Xeon).", "r²SCAN single point with band energies, 4 runs (10 atoms, 75 k-points): from 11 s (bands at 262 k-points) to 20 s (bands at 280 k-points) on 16 vCPUs (Intel Xeon), summing to 58 s.", "BoltzTraP2, band interpolation and Boltzmann transport (10 atoms, 3 bands, 618 irreducible k-points): 8 s on 4 vCPUs (AMD EPYC).", "Together these used 18 vCPU-minutes."]}}